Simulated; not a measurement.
{"formula": "AlSbO4", "space_group": "I4_1md", "property": "effective masses", "method": {"name": "r²SCAN without spin–orbit coupling or phonons, as the bare bands' conductivity masses, averaged over each edge's carriers at 300 K", "program": "The DFT code and BoltzTraP2 26.3.1", "known_error": "In our tests against HSE06 with spin–orbit coupling, r²SCAN's mean masses were 8% off for the electrons of 12 semiconductors and 13% off for the holes of nine, which were mostly too light."}, "notes": ["A carrier's mass is the harmonic mean over directions.", "The distance to the next band is the least at one k-point, among the states within 0.1 eV of the edge.", "The remaining notes are on the crystal's structure and ground state.", "The gap in r²SCAN is typically 20 to 30% too narrow, by our tests."], "values": {"electron_mass_mₑ": 0.33, "electron_masses_by_direction_mₑ": {"in the ab plane": 0.36, "along c": 0.3}, "electron_density_of_states_mass_mₑ": 0.33, "effective_density_of_conduction_states_at_300_K_per_cm3": 4.7e+18, "conduction_bottom_at": "Γ", "distance_to_the_next_conduction_band_eV": 2.35, "hole_mass_mₑ": 1.5, "hole_masses_by_direction_mₑ": {"in the ab plane": 1.3, "along c": 1.9}, "hole_density_of_states_mass_mₑ": 1.4, "effective_density_of_valence_states_at_300_K_per_cm3": 4.4e+19, "valence_top_at": "Γ", "distance_to_the_next_valence_band_eV": 0.61}, "structure": {"cell": {"a": 6.418, "c": 5.952}, "sites": [["Al", "4a", 0, 0, 0], ["Sb", "4a", 0, 0, 0.4858], ["O", "8b", 0, 0.1903, 0.75], ["O", "8b", 0, 0.1986, 0.2375]], "relaxed_in": "r²SCAN", "starting_structure": "a calculated one from the Open Quantum Materials Database"}, "ground_state": {"method": "r²SCAN", "program": "dft", "energy_above_hull_meV_per_atom": 0, "magnetic_order": "none"}, "run_times": {"this_property": ["r²SCAN single point with band energies, 4 runs (12 atoms, 72 k-points): from 8 s (bands at 44 k-points) to 11 s (bands at 66 k-points) on 4 vCPUs (AMD EPYC), summing to 38 s.", "r²SCAN single point with band energies, 2 runs (12 atoms, 72 k-points, bands at 320 k-points): 9 to 13 s each on 16 vCPUs (AMD EPYC).", "BoltzTraP2, band interpolation and Boltzmann transport (12 atoms, 2 bands, 184 irreducible k-points): 10 s on 4 vCPUs (AMD EPYC).", "Together these used 9.1 vCPU-minutes."]}}